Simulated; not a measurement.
{"formula": "MgO", "space_group": "Fm-3m", "property": "point defect", "of": {"defect": "In on Mg's site"}, "method": {"name": "r²SCAN supercell at one k-point, searched from several starting structures in PBEsol, relaxed in VASP, given its energies by single points in our DFT code, corrected for its size, and set against HSE06's band edges, with VASP's changes of energy in a larger supercell of 160 atoms", "program": "VASP 6.6.1 for the supercells' structures, with our DFT code for their energies, our DFT code for the band edges and the permittivity, and pydefect 0.10.1 for the correction", "known_error": "Twenty donors' levels were 0.15 eV from measured ones on average, but the seven deeper than 0.1 eV were 0.4 off and the worst 1.4; formation energies were 0.5 eV off for Schottky and Frenkel pairs, nearly all in halides, and a like calculation of neutral oxygen vacancies was 0.8 eV off; those tests had no larger supercell. All those tests but the oxygen vacancies' had VASP's energies for the supercells, and not our DFT code's. The cells weren't relaxed again in our DFT code, which would usually change the energies only slightly."}, "notes": ["Charges from +1 to −1 were calculated, in a supercell of 78 atoms whose images lie 9.9 Å apart. There, at one mean-value k-point, away from Γ, VASP relaxed nine defect structures with PBEsol, and then, with r²SCAN, the best at each charge that the defect held. A relaxation stops, often at its first step in the second functional, once it is predicted to gain under 4 meV more in the first or 8 meV in the second, and that gain is counted. One that runs out of steps may have up to 50 meV left. The size correction (after Kumagai and Oba) uses a static permittivity of 9.8.", "The remaining notes are on the crystal's structure and ground state.", "The gap in r²SCAN is typically 20 to 30% too narrow, by our tests."], "caution": "Some of these results are doubtful; see the notes after them.", "values": {"host_band_gap_eV": 6.54, "stable_charges": [1, 0], "further_charges_may_be_stable": true, "transition_levels": [{"charges": "+1/0", "above_valence_band_eV": null, "below_conduction_band_eV": null}], "formation_energy_with_fermi_level_at_valence_band_top_eV": {"+1": -2.53, "0": null, "-1": 9.38}, "formation_energy_with_fermi_level_in_mid_gap_eV": 0.75, "growth_for_these_energies": {"favours_the_defect": "most", "chemical_potentials_from_elements_at_0_K_eV": {"In": -0.03, "Mg": -2.88}, "in_equilibrium_with": ["solid InO from Alexandria"]}, "unpaired_electrons": {"+1": 0, "0": 1}}, "structure": {"cell": {"a": 4.204}, "sites": [["Mg", "4a", 0, 0, 0], ["O", "4b", 0.5, 0.5, 0.5]], "relaxed_in": "r²SCAN", "starting_structure": "a measured one from the Crystallography Open Database"}, "ground_state": {"method": "r²SCAN", "program": "our DFT code", "energy_above_hull_meV_per_atom": 0, "magnetic_order": "none"}, "notes_on_the_results": {"notes": ["Aligned by the mean electrostatic potential, HSE06's valence-band top lies 0.84 eV below r²SCAN's, and its conduction-band bottom 0.04 eV above r²SCAN's, whose gap is 5.66 eV with the supercell's settings. Unless it is said below, a deep level stays put while those edges move, so its depth changes by that edge's shift.", "The formation energies and levels are from single points in our DFT code with r²SCAN, at the same k-point, on the structures that VASP relaxed: the perfect cell's and the defect's at charges of +1, 0 and −1, and also as the trapped electron distorts it. The elements' energies are our DFT code's too, as the chemical potentials are. The structures, the spins, the orbitals that decide which states count, the changes in the larger supercell and the relaxation that follows a capture are VASP's. So are r²SCAN's own gap and band edges above.", "With r²SCAN, VASP also relaxed the states that are stable or nearly so in a larger supercell, of 160 atoms whose images lie 12.6 Å apart, and corrected them likewise. That changed their energies by −0.03 eV at +1 and −0.01 eV at 0 with the electron trapped. The results include those changes, while the structures, the relaxation that follows a capture and any other state's energy are the first cell's. Counting from the valence-band top, the first cell alone gave (+1/0) at 4.90 eV. Not all of that is settled.", "It isn't known whether the defect can turn negative.", "At a charge of +1, it has 6 O at 2.15 Å, where Mg had 6 O at 2.10 Å. At a charge of 0 the defect has the localised electron. 41% of its orbital is on one In, with 48% in all on six O nearby. The In's 6 bonds to O, of 2.15 Å, lengthen by 0.11 Å.", "The following capture's numbers are only for information, and aren't settled, since the energy of one of its two charges isn't. At a charge of 0 the defect can capture a hole from the valence-band top, which frees 4.92 eV. The atoms then move, by 1.2 amu^½ Å in mass-weighted distance, and give 1.43 eV to phonons, so the emission peaks at 3.49 eV. Of that relaxation, 0.50 eV is the correction for the cell's size, mostly for the ions' polarisation beyond it. The motion and its forces are only those within the cell. By the forces that set off that motion, the phonons' mean energy is 76 meV, and so the Huang–Rhys factor is 19. That makes the band 0.78 eV wide at half its height in the cold, and 0.82 eV at 300 K. The two states' parabolas cross 2.1 eV up, which is the classical barrier to capture without light. Any error in HSE06's gap passes into these energies.", "At a charge of 0 the electron is loosely trapped. In our tests such ones came out up to 1.1 eV deeper than in HSE06, so that charge's energy and levels aren't settled.", "These numbers aren't settled, and are only for information. With the Fermi level at the valence-band top, the formation energy came out at 2.40 eV at a charge of 0. A localised carrier's energy is from an orbital of the distorted cell without it, and moves with its band edge from r²SCAN to HSE06. Counted from the valence-band top, the runs put the level (+1/0) at 4.92 eV.", "O₂ is taken as no richer than at 1000 K and 1 bar, and all else is at 0 K. With the Fermi level less than 2.53 eV above the valence-band top its energy is below zero, so it would form until it had pushed the Fermi level back.", "Only the nearest neighbours are listed, so longer bonds may be left out. HSE06 often makes so wide a gap too narrow, by a few tenths of an eV or, in the widest, by over 2 eV, so levels may lie further from one edge or both than is given, and one just inside the true gap may be missed. The edges' error also passes into the formation energies of charged states, and of those with a shallow or localised carrier.", "The functionals r²SCAN, HSE06 and DD-RSH-CAM agree that this defect can turn positive (a donor level), but not on whether it can also turn negative (an acceptor level): in r²SCAN it is stable at a charge of +1 and 0; in HSE06 at +1, 0 and −1; in DD-RSH-CAM at +1 and −1. A level counts here however deep it is, and needn't dope the crystal. Further charges may be stable in each. No level has a value in two of them. These results aren't independent: each hybrid starts from r²SCAN's structures and spins and tries no other charge, and r²SCAN takes HSE06's band edges. The programs differ too, since r²SCAN's energies are our DFT code's and a hybrid's are VASP's, which can account for part of any disagreement. In r²SCAN, the two programs put this defect's levels up to 0.04 eV apart, or 0.6% of the gap.", "The remaining notes are on the crystal's structure and ground state.", "Learned potentials relaxed some other structures of this formula and put them higher, and DFT didn't calculate them, so one may still be lower."]}, "run_times": {"this_property": ["Our DFT code, r²SCAN single point, 6 runs: from 4 s (2 atoms, 8×8×8 k-mesh) to 32 s (78 atoms, 1 k-point, spin-polarised) on 4 vCPUs (Intel Xeon), summing to 1.9 min.", "Our DFT code, HSE06 single point (2 atoms, 7×7×7 k-mesh): 2 s on 16 vCPUs (Intel Xeon).", "Our DFT code, r²SCAN single point with band energies, 2 runs (2 atoms, 10×10×10 k-mesh): 4 s (bands at 49 k-points) and 6 s (bands at 4 k-points) on 4 vCPUs (Intel Xeon).", "Our DFT code, r²SCAN DFPT Γ-point phonons, permittivity and Born charges with their ground state (2 atoms, 8×8×8 k-mesh, further k-points of its own for the field's response): 7 s on 4 vCPUs (Intel Xeon).", "pydefect, finite-size charge corrections, 16 runs: 2 to 4 s each on 4 vCPUs (AMD EPYC), summing to 44 s.", "Its runs, timed or not, include those on the perfect crystal, and any on an element, but not those behind its hull of competing phases."]}}